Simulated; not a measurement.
{"formula": "SrCa5O6", "space_group": "C2/m", "property": "point defect", "of": {"defect": "N on O's site", "site": ["O", "4i", 0.2582, 0, 0.7435]}, "method": {"name": "r²SCAN supercell at one k-point, searched from several starting structures in PBEsol, relaxed in VASP, given its energies by single points in our DFT code, corrected for its size, and set against HSE06's band edges", "program": "VASP 6.6.1 for the supercells' structures, with our DFT code for their energies, our DFT code for the band edges and the permittivity, and pydefect 0.10.1 for the correction", "known_error": "Twenty-four acceptors' levels were 0.26 eV from measured ones on average, and mostly too deep; formation energies were 0.5 eV off for Schottky and Frenkel pairs, nearly all in halides, and a like calculation of neutral oxygen vacancies was 0.8 eV off. All those tests but the oxygen vacancies' had VASP's energies for the supercells, and not our DFT code's. The cells weren't relaxed again in our DFT code, which would usually change the energies only slightly. A capture's relaxation and emission peak are more sensitive to that."}, "notes": ["No charge more positive than +3 was calculated, though it may reach one, so a level may be missing, and the formation energy too high. Each charge's spin was chosen at a k-point that splits degenerate levels, and in PBEsol unless another came close there, so a higher one may be the true one. Only the nearest neighbours are listed, so longer bonds may be left out. HSE06 often makes so wide a gap too narrow, by a few tenths of an eV or, in the widest, by over 2 eV, so levels may lie further from one edge or both than is given, and one just inside the true gap may be missed. The edges' error also passes into the formation energies of charged states, and of those with a shallow or localised carrier.", "The remaining notes are on the crystal's structure and ground state.", "The gap in r²SCAN is typically 20 to 30% too narrow, by our tests."], "caution": "Some of these results are doubtful; see the notes after them.", "structure": {"cell": {"a": 5.954, "b": 10.314, "c": 5.949, "beta": 109.48}, "sites": [["Sr", "2a", 0, 0, 0], ["Ca", "2d", 0, 0.5, 0.5], ["Ca", "4g", 0, 0.3334, 0], ["Ca", "4h", 0, 0.1683, 0.5], ["O", "4i", 0.2582, 0, 0.7435], ["O", "8j", 0.2433, 0.3281, 0.7462]], "relaxed_in": "r²SCAN", "starting_structure": "a calculated one from the Alexandria database"}, "values": {"host_band_gap_eV": 5.19, "stable_charges": null, "transition_levels": [{"charges": "+3/+1", "above_valence_band_eV": null, "below_conduction_band_eV": null}, {"charges": "+1/0", "above_valence_band_eV": null, "below_conduction_band_eV": null}, {"charges": "0/-1", "above_valence_band_eV": 2.55, "below_conduction_band_eV": 2.65}], "formation_energy_with_fermi_level_at_valence_band_top_eV": {"+3": null, "+1": null, "0": 1.21, "-1": 3.76}, "formation_energy_with_fermi_level_in_mid_gap_eV": 1.16, "growth_for_these_energies": {"favours_the_defect": "most", "chemical_potentials_from_elements_at_0_K_eV": {"N": -1.03, "O": -5.44}, "in_equilibrium_with": ["the phases into which the crystal would decompose, in its place", "N₂ gas at 1000 K and 1 bar", "solid SrO from the Materials Project", "solid Sr₂N from the Materials Project"]}, "unpaired_electrons": {"+3": null, "+1": null, "0": 1, "-1": 0}, "capture_of_a_carrier": {"charge_before": 0, "captures": "electron", "zero_phonon_line_eV": 2.65, "relaxation_energy_eV": null, "mean_phonon_energy_meV": null, "huang_rhys_factor": null, "classical_barrier_to_nonradiative_capture_eV": null, "emission_peak_if_radiative_eV": null, "emission_width_at_300_K_eV": null}}, "ground_state": {"method": "r²SCAN", "program": "our DFT code", "energy_above_hull_meV_per_atom": 19, "magnetic_order": "none"}, "notes_on_the_results": {"notes": ["Charges from +3 to −1 were calculated, in a supercell of 60 atoms whose images lie 9.7 Å apart. There, at one mean-value k-point, away from Γ, VASP relaxed 21 defect structures with PBEsol, and then, with r²SCAN, the best at each charge that the defect held. A relaxation stops, often at its first step in the second functional, once it is predicted to gain under 4 meV more in the first or 8 meV in the second, and that gain is counted. One that runs out of steps may have up to 50 meV left. The size correction (after Kumagai and Oba) uses a static permittivity of 15.3 to 15.6 by axis. Of two sites it is on the one that is lowest at a charge of −1, by 0.01 eV in PBEsol. Its other charges were started only there, and on another site its levels may differ.", "Aligned by the mean electrostatic potential, HSE06's valence-band top lies 0.73 eV below r²SCAN's, and its conduction-band bottom 0.38 eV above r²SCAN's, whose gap is 4.09 eV with the supercell's settings. Unless it is said below, a deep level stays put while those edges move, so its depth changes by that edge's shift.", "The formation energies and levels are from single points in our DFT code with r²SCAN, at the same k-point, on the structures that VASP relaxed: the perfect cell's and the defect's at charges of +3, +1, 0 and −1. The elements' energies are our DFT code's too, as the chemical potentials are. The structures, the spins, the orbitals that decide which states count and the relaxation that follows a capture are VASP's. So are r²SCAN's own gap and band edges above. Any other structure's energy is VASP's, plus the two codes' difference at the nearest of those charges.", "The level (+3/+1) is where those two charges cross, but the charge +2 may be stable between them, since its electron might trap itself in so polar a crystal, and no distortion that would trap it was calculated. The charge of +1 may not be stable at all, since the state at a charge of +2 may lie lower.", "At a charge of −1, it has 5 Ca at 2.34 to 2.40 Å and 1 Sr at 2.49 Å, where O had 5 Ca at 2.36 to 2.45 Å and 1 Sr at 2.50 Å. At a charge of 0, with one unpaired electron and 81% of the atoms' spin on one N, it has 5 Ca at 2.41 to 2.50 Å and 1 Sr at 2.50 Å, where O had 5 Ca at 2.36 to 2.45 Å and 1 Sr at 2.50 Å. At a charge of +1, with two unpaired electrons and 75% of the atoms' spin on one N, it has 5 Ca at 2.47 to 2.55 Å and 1 Sr at 2.58 Å, where O had 5 Ca at 2.36 to 2.45 Å and 1 Sr at 2.50 Å. At a charge of +3, it has 2 O at 1.49 to 1.52 Å and 3 Ca at 2.20 to 2.44 Å, where O had 5 Ca at 2.36 to 2.45 Å and 1 Sr at 2.50 Å (of which 1 Sr is now 3.67 Å away and 2 Ca are now 3.84 to 4.18 Å away), and lies 1.8 Å off the site.", "These energies put the crystal 19 meV per atom above its competing phases of other formulas, which is within the functional's error, so it is taken as level with them, which narrows the chemical potentials' range or fixes them.", "At a charge of 0 the defect can capture an electron from the conduction-band bottom, which frees 2.65 eV. The energy that the atoms then give to phonons is too sensitive to the small forces that were left on the initial structure, so it isn't given, and nor is what follows from it. Any error in HSE06's gap passes into these energies.", "A state at a charge of +2 isn't counted, since some of the charge is in a band.", "N₂ and O₂ are taken as no richer than at 1000 K and 1 bar, and all else is at 0 K. With the Fermi level near enough to the valence-band top, or less than 1.44 eV below the conduction-band bottom, its energy is below zero, so it would form until it had pushed the Fermi level back.", "With two or more holes, this defect may have a lower structure than the search found, since the atoms around it can then bond or move in more ways than were tried. So the values that this is likeliest to change aren't given, and the others are for the structures that were found."]}, "run_times": {"this_property": ["Our DFT code, r²SCAN single point, 6 runs: from 9 s (12 atoms, 60 k-points) to 1.7 min (60 atoms, 1 k-point, spin-polarised, charged cell) on 4 vCPUs, summing to 4.8 min.", "Our DFT code, HSE06 single point with band energies (12 atoms, 36 k-points, bands at 1 k-point): 34 s on 16 vCPUs (AMD EPYC).", "Our DFT code, r²SCAN single point with band energies (12 atoms, 5×5×5 k-mesh, bands at 4 k-points): 13 s on 4 vCPUs (AMD EPYC).", "Our DFT code, r²SCAN DFPT Γ-point phonons, permittivity and Born charges with their ground state (12 atoms, 60 k-points, further k-points of its own for the field's response): 26 s on 16 vCPUs (AMD EPYC).", "pydefect, finite-size charge corrections, 25 runs: 2 to 4 s each on 4 vCPUs (AMD EPYC), summing to 70 s.", "Its runs, timed or not, include those on the perfect crystal, and any on an element, but not those behind its hull of competing phases."]}}